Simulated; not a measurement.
{"formula": "Eu2Zn(BO3)2", "space_group": "C2/m", "property": "magnetic ground state among collinear orders", "method": {"name": "r²SCAN", "program": "dft", "known_error": "On compounds whose moments are Eu's in our tests, it told rightly whether a magnet has a net moment or is an antiferromagnet in 40 of 65, gave a net moment to 25 of the 51 antiferromagnets, and gave moments to all 6 that have no magnetic order. Its competing phases and elements may have used any of our builds. Put on one zero, their energies agreed within 0.13 meV per atom in nine of ten, but about one magnetic run in fifty ended in another state."}, "notes": ["The moments are spins alone, and a site's is that within a sphere whose radius is about 0.4 of its atom's shortest bond.", "r²SCAN can make the volume of a compound of divalent Eu 5% too small.", "r²SCAN puts europium's filled 4f states too high, so the real gap may be much wider than r²SCAN's."], "caution": "Some of these results are doubtful; see the notes after them.", "structure": {"cell": {"a": 9.147, "b": 5.111, "c": 6.065, "beta": 118.06}, "sites": [["Eu", "4i", 0.2064, 0, 0.6834], ["Zn", "2a", 0, 0, 0], ["B", "4i", 0.4433, 0, 0.2348], ["O", "4i", 0.2772, 0, 0.1607], ["O", "8j", 0.0308, 0.2675, 0.2734]], "relaxed_in": "r²SCAN", "starting_structure": "a calculated one from the Open Quantum Materials Database"}, "values": {"magnetic_order": "ferromagnetic", "kind_of_order_is_decided_in_this_method": true, "net_moment_μB_per_formula_unit": 14.0, "magnetisation_T": 1.3, "site_moments_μB": {"Eu": 6.78}, "list_of_orders": [{"order": "parallel spins", "energy_meV_per_magnetic_atom": 0}, {"order": "spins opposed in none of the Eu–Eu pairs at 3.71 Å, all at 4.36 Å, all at 4.92 Å, none at 5.11 Å and none at 5.24 Å", "energy_meV_per_magnetic_atom": 1.8}, {"order": "spins opposed in half of the Eu–Eu pairs at 3.71 Å, half at 4.36 Å, all at 4.92 Å, all at 5.11 Å and half at 5.24 Å", "energy_meV_per_magnetic_atom": 5.2}, {"order": "spins opposed in half of the Eu–Eu pairs at 3.71 Å, half at 4.36 Å, none at 4.92 Å, all at 5.11 Å and half at 5.24 Å", "energy_meV_per_magnetic_atom": 5.2}]}, "ground_state": {"method": "r²SCAN", "program": "dft", "energy_above_hull_meV_per_atom": 73}, "notes_on_the_results": {"notes": ["By their coarse meshes of k-points, the list's energies can be several meV off.", "Going by its formulas, the lowest mixture of competing phases holds more trivalent Eu than the crystal does. r²SCAN binds that ion too weakly, and so puts the crystal too low against that mixture.", "The pairs that O bridges at over 140° are Eu–O–Eu at 5.11 Å (142°) and 5.24 Å (169°).", "This is the lowest state found from 13 collinear starts. The list's distances and energies, per Eu, are from rougher runs with fewer k-points, on the structure relaxed from parallel spins. With the full k-points, and relaxed only where that promised a gain, the best other state lies 1.8 meV per Eu higher. The list leaves out further states, from +8.3 up."]}}